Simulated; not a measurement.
{"title": "Selective deposition: a molecule's loss from a full layer of Si(nPr)Cl₃ [trichloro(propyl)silane] on bare Ru(0001), by heat", "notation": "A star marks what is bound to the surface. Where an atom or a bond is called the face's, it may be the layer's.", "scope": "Only a few sorts of loss were searched, and “the by-product” is whatever leaves the layer. The molecule's going back as it came isn't among them. What a scission leaves on the metal wasn't followed further. No other isomer of what leaves was searched.", "series": [{"series": "Selective deposition: a molecule's loss from a layer of Si(nPr)Cl₃ [trichloro(propyl)silane] on each surface, by heat", "what_changes": "the surface"}, {"series": "Selective deposition: a molecule's loss from a layer of each inhibitor on bare Ru(0001), by heat", "what_changes": "the inhibitor"}], "method": {"slab": "The slab was cut from the bulk crystal, with 4 atomic layers. The lowest 2 are held at the bulk's places. Its pattern was then repeated in a wider cell. It carries a layer of SiC₃H₇Cl and Cl from Si(nPr)Cl₃, held by Si–Ru and Cl–Ru bonds (Si(nPr)Cl₃ → SiC₃H₇Cl* + 2 Cl*), with 2 in the cell, or 1.3 per nm². Learned potentials proposed that packing, and it's full by our own criterion. For each sort of loss up to three molecules were tried, from the half that the potential finds better held (or the nearest pairs, for a disulfide), and the easiest is given. A weaker one may go sooner, and the last ones later. For this record DFT relaxed all but the 50 held atoms of the slab's 128 (Ru₁₀₀Si₂C₆H₁₄Cl₆), in a periodic cell of 13.49 by 13.49 Å at 120° (1.57 nm²) that is 27.5 Å high.", "dft": "Plane-wave PAW DFT, with a cutoff of 510 eV (around which the plane waves fade out), a 2×2 mesh of k-points shifted from Γ by 0.5 and 0.5 of a step, Gaussian smearing of 0.2 eV and a dipole correction. Structures were converged on r²SCAN+rVV10's own forces, to 0.03 eV/Å unless a doubt says otherwise, by our optimiser, in which a learned potential only chooses the next point. Each energy is then a single point with a search for lower electronic states, magnetic ones included. The values in optB88-vdW, rev-vdW-DF2 and RPBE are such single points on r²SCAN+rVV10's structures, and not those methods' own minima or saddles. RPBE has no dispersion term, so can put a state that dispersion binds, as it does a large adsorbed molecule, far too high.", "search_for_reactions": "The sorts of reaction were chosen by rule, from the molecule's groups and the face's sites. Each was searched with the potential PET-MAD (PET-MAD-S 1.6, learned from r²SCAN without spin), with D3(BJ) added, from many conformers at a few sites of each kind, by climbing from half-made bonds and by driving them. DFT followed the likeliest paths of the likeliest sorts, going by their tops and by how firmly their products are held. A product is its own path's, and a lower one may lie at another site. A saddle has a negative curvature in DFT, and was followed down on both sides. No barrier was searched for between the layer and a path's own start. A lower path, or another reaction altogether, may exist.", "warnings": "The optimiser's points go through the program's interface for dynamics, which can warn of a trajectory's energy whenever the search jumps to an unrelated structure. A real change of electronic state at a given structure shows against its single point, and is then listed as a doubt.", "states": "All of these are r²SCAN+rVV10's, unless a key names another method. An atom's number is its place in the cell, and a bonded neighbour is any atom within about 1.3 times the sum of the covalent radii, which at a saddle can be a mere contact. Energies count from the surface before the step, with any arriving gas far away. An imaginary wavenumber is from DFT's curvature along a direction that the optimiser's model gave, so its size is a lower limit. The dipole is the whole cell's, and is positive where its positive end is on top. Positions are those of the molecule and the atoms that hold it, with the vacuum along +z."}, "known_errors": ["This method's transition states missed our check against measurements: r²SCAN+rVV10 put 18 of 19, mostly of small molecules on silicon and metals, lower against the gas than experiments do, and was off by 0.38 eV on average (76% of their mean size, or 3.7 decades in a rate at 250 °C), and rev-vdW-DF2 by 0.30 eV (59%). A second check judged r²SCAN+rVV10's mean errors by pass marks that we fixed beforehand. Its measurements are mostly of small molecules, and its desorptions mostly of weakly bound ones, near 200 K. The 55 free-energy barriers to desorption from metals were 22% off, mostly too high, which passes, but is no better than guessing one value for all (rev-vdW-DF2 was 30% off, mostly too low, and misses). Without Au and Ag r²SCAN+rVV10's error is 32%, which would miss. The 31 on bare oxides and graphite were 18% off, which passes (rev-vdW-DF2 was 29% off, and misses). The 20 prefactors of desorption were 1.5 decades off, mostly too high, which only just passes, but is no better than guessing one value for all. The 16 free-energy barriers to a first reaction on metals were 26% off, mostly too low, which misses (rev-vdW-DF2 was 26% off, mostly too low, and misses). The 14 free-energy barriers to a layer's decomposition on metals were 51% off, mostly too high, which misses, and is no better than guessing one value for all (rev-vdW-DF2 was 50% off, and misses). The worst was four times too high, in a perfect layer that left its fragments no free site, and 3 more layers gave no value. The 10 chances that a precursor reacts at a collision were 4.2 decades off, too high in 8, which misses, and is no better than guessing one value for all (rev-vdW-DF2 was 4.0 decades off, too high in 8, and misses). About half of those references are our estimates from the dose that saturates a face, whereas the calculation is for its best site. The 12 chances that H₂ or CH₄ reacts at a collision with a metal were 1.6 decades off, too high in 12, which passes (rev-vdW-DF2 was 1.0 decades off, too high in 10, and passes). The 43 full layers' densities were 27% off, which misses. On metals the outcome was right for 42 of 43 molecules that react on heating, and 18 of 27 that leave whole, which misses. Another 5 of its slowest cases hadn't ended. No rate was checked for a precursor of Mo, Ru or Hf, on a native oxide, or for any precursor on a layer.", "Outside the rates, energies are electronic ones, extrapolated to no smearing, with no zero-point, thermal or entropy terms and no spin–orbit coupling. They hold for this slab and coverage, and the slab's size wasn't varied for this case.", "The layer is one small, perfect patch, and its neighbours' rearranging adds noise to every energy. A molecule beside a gap, a step or an earlier loss may go much sooner. One that has made further bonds to the face or to its neighbours, which this layer leaves out, may go much later.", "These are calculated steps on ideal slabs, and no forecast of whether or where a film grows, even where the methods agree. A rule that we built on such steps called 22 of 50 published cases of selective deposition rightly (44%), where always saying “no selectivity” gets 25."], "doubts": ["Some of these results are doubtful; see the notes after them."], "reactions": [{"sort": "Si–C scission", "equation": "C₃H₇ClSi* → C₃H₇* + ClSi*", "reacting_bonds": {"where_the_path's_search_began": "with the C brought to a Ru atom bonded to nine Ru and one Si, for the first molecule that was tried", "bonds_to_break": ["Si101–C104"], "pairs_that_the_search_drew_together": ["C104–Ru98"]}, "outcome": "One saddle was found on the path.", "doubts": ["Some of these results are doubtful; see the notes after them."], "values": [{"quantity": "energy of the highest saddle, from the surface before it", "eV": {"r²SCAN+rVV10": 0.76, "optB88-vdW": 0.77, "rev-vdW-DF2": 0.72, "RPBE": 0.62}, "agreement": "The slab's 3 methods with dispersion agree on the sign, and span 0.05 eV, or 7% of r²SCAN+rVV10's value. RPBE, without dispersion, has the same sign as r²SCAN+rVV10."}, {"quantity": "reaction energy with all the products on the surface, from the surface before it", "eV": {"r²SCAN+rVV10": 0.27, "optB88-vdW": 0.35, "rev-vdW-DF2": 0.27, "RPBE": 0.32}, "agreement": "The slab's 3 methods with dispersion agree on the sign, and span 0.08 eV, or 30% of r²SCAN+rVV10's value. RPBE, without dispersion, has the same sign as r²SCAN+rVV10."}], "states": [{"state": "the path's start", "is": "a minimum", "energy_eV": 0.42, "lengths_Å": {"Si101–C104": 1.91, "C104–Ru98": 2.55}, "other_bonds_since_the_reactants": "Ru98–H111 formed, and Ru77–Cl112 parted"}, {"state": "the saddle", "is": "a saddle", "energy_eV": 0.76, "lengths_Å": {"Si101–C104": 2.23, "C104–Ru98": 2.3}, "imaginary_wavenumber_per_cm": 142, "bonded_neighbours_Å": {"Ru98": "C104 2.30, Si101 2.37, 9 Ru at 2.62 to 2.80", "Si101": "Cl112 2.08, C104 2.23, Ru77 2.33, Ru97 2.36, Ru98 2.37", "C104": "H110 1.10, H111 1.11, C103 1.52, Si101 2.23, Ru98 2.30"}, "bader_charges_e": {"Ru98": -0.03, "Si101": 1.41, "C104": -0.45}, "work_function_eV": 4.63, "dipole_e_Å": 0.44, "other_bonds_since_the_reactants": "Ru77–Cl112 parted"}, {"state": "the path's end", "is": "a minimum", "energy_eV": 0.27, "lengths_Å": {"Si101–C104": 3.01, "C104–Ru98": 2.17}, "bonded_neighbours_Å": {"Ru98": "C104 2.17, Si101 2.40, 9 Ru at 2.58 to 2.85", "Si101": "Cl112 2.06, Ru97 2.30, Ru77 2.31, Ru98 2.40", "C104": "H110 1.09, H111 1.16, C103 1.53, Ru98 2.17, Ru99 2.40"}, "bader_charges_e": {"Ru98": -0.03, "Si101": 1.27, "C104": -0.25}, "work_function_eV": 4.64, "dipole_e_Å": 0.43, "other_bonds_since_the_reactants": "Ru77–Si101, Ru99–C104 and Ru99–H111 formed, and Ru77–Cl112 parted"}], "positions_Å": {"the saddle": "Ru77 2.65 12.52 12.34; Ru97 4.09 10.07 12.33; Ru98 1.29 10.09 12.40; Si101 2.74 10.95 14.06; C103 1.05 8.58 15.26; C104 0.83 9.96 14.65; H110 0.94 10.74 15.42; H111 -0.24 10.10 14.39; Cl112 3.44 11.05 16.02", "the path's end": "Ru77 2.66 12.53 12.32; Ru97 4.10 10.07 12.32; Ru98 1.26 10.10 12.49; Ru99 -1.32 10.14 12.32; Si101 2.87 10.98 14.03; C103 0.35 8.69 15.11; C104 0.05 9.95 14.28; H110 0.21 10.84 14.89; H111 -1.11 9.98 14.21; Cl112 2.88 11.03 16.09"}, "notes_on_the_results": {"doubts": ["Its top has no imaginary vibration among the atoms that were moved, so it's very flat, or needs more of the face to move.", "The path's start lies 0.42 eV above the surface before the step. No path up to it was converged, so a higher saddle may lie there."]}}], "rates": {"about": "Rates are by transition-state theory, from each named method's energies on r²SCAN+rVV10's structures, with a value for each temperature. The spread is the range of the methods' logarithms. rev-vdW-DF2 and optB88-vdW are close kin, so their agreement shows little. Gases are ideal, with their translation, rigid rotation, symmetry number and spin. Estimated vibrations come from a rule of ours, which turns a gas's rigid motions into soft vibrations and is fitted to calculated ones, so their prefactors are only typical ones. On 919 calculated states, most of them outside that fit, it misses the free energy's thermal part by 12% on average (about 13-fold in a rate at 280 °C), and by far more with bulky ligands, so it's shifted to match a like calculated state where there is one. “At once” marks a constant over kT/h, about 10¹³ s⁻¹, where this theory fails and no spread is given. A reaction's rate is how fast an unreacted site is converted for good, if that were its only reaction. A product can fall back until its by-product leaves, or until a further step uses it up, which is assumed to take a second. Only the time that a site spends unreacted is counted, so a rate can exceed that step's. Tunnelling, other conformers and a weakly bound molecule's free gliding are left out, so the spread isn't the whole error. These are single steps on an ideal face, and not rates of growth.", "celsius": [150, 250, 350, 450], "reactions": [{"equation": "C₃H₇ClSi* → C₃H₇* + ClSi*", "note": "By r²SCAN+rVV10 at 150 °C its product mostly falls back, so its rate rests on the assumed further step, and would be higher if that is quicker, as when its parts move apart on the metal or one of them desorbs.", "vibrations": "estimated", "over_its_transition_state": {"log10_prefactor_per_second_at_250_C": 13.5, "arrhenius_activation_energy_eV_at_250_C": {"r²SCAN+rVV10": 0.8, "rev-vdW-DF2": 0.77, "optB88-vdW": 0.81}, "log10_rate_constant_per_second": {"r²SCAN+rVV10": [3.9, 5.7, 7.0, 7.9], "rev-vdW-DF2": [4.4, 6.1, 7.3, 8.2], "optB88-vdW": [3.8, 5.7, 6.9, 7.8], "spread": [0.6, 0.4, 0.4, 0.4]}}, "log10_reverse_rate_constant_per_second": {"r²SCAN+rVV10": [7.2, 8.4, 9.2, 9.8], "rev-vdW-DF2": [7.6, 8.7, 9.5, 10.0], "optB88-vdW": [7.9, 9.0, 9.7, 10.3], "spread": [0.7, 0.6, 0.5, 0.5]}, "log10_rate_of_first_reaching_its_product_per_site_per_second": {"r²SCAN+rVV10": [3.9, 5.7, 7.0, 7.9], "rev-vdW-DF2": [4.4, 6.1, 7.3, 8.2], "optB88-vdW": [3.8, 5.7, 6.9, 7.8], "spread": [0.6, 0.4, 0.4, 0.4]}, "log10_rate_per_site_per_second": {"r²SCAN+rVV10": [-3.2, -2.6, -2.2, -1.9], "rev-vdW-DF2": [-3.2, -2.6, -2.2, -1.9], "optB88-vdW": [-4.1, -3.3, -2.8, -2.4], "spread": [0.9, 0.7, 0.6, 0.5]}}]}, "notes_on_the_results": {"doubts": ["In C₃H₇ClSi* → C₃H₇* + ClSi* nothing was followed to the gas. Its products lie where the path ended, which may be far above their lowest places. So the molecule may decompose nearly as fast as it crosses that top."]}, "run_times": ["r²SCAN+rVV10 relaxation, with the learned potential PET-MAD choosing the steps (128 atoms): 716 s on 16 vCPUs (Intel Xeon).", "r²SCAN+rVV10 single point, with a search for lower electronic states, 4 runs (128 atoms): 1,508 to 2,215 s each on 16 vCPUs (AMD EPYC, Intel Xeon).", "search for the step's paths with the learned potential PET-MAD and D3(BJ) (128 atoms): 2,616 s on 32 vCPUs (Intel Xeon).", "r²SCAN+rVV10 search for saddles and their ends in the DFT code, with the learned potential PET-MAD choosing the steps (128 atoms): 3,334 s on 16 vCPUs (AMD EPYC).", "rev-vdW-DF2 single point, with a search for lower electronic states (128 atoms): 2,262 s on 16 vCPUs (Intel Xeon).", "optB88-vdW single point, with a search for lower electronic states (128 atoms): 2,263 s on 16 vCPUs (Intel Xeon).", "RPBE single point, with a search for lower electronic states (128 atoms): 1,809 s on 16 vCPUs (Intel Xeon).", "rev-vdW-DF2 single points on 2 structures in the DFT code, with a search for lower electronic states (128 atoms): 4,026 s on 16 vCPUs (Intel Xeon).", "optB88-vdW single points on 2 structures in the DFT code, with a search for lower electronic states (128 atoms): 4,053 s on 16 vCPUs (Intel Xeon).", "RPBE single points on 2 structures in the DFT code, with a search for lower electronic states (128 atoms): 1,546 s on 16 vCPUs (Intel Xeon).", "r²SCAN+rVV10 force constants by finite differences in the DFT code, 4 runs (128 atoms): 457 to 5,726 s each on 16 vCPUs (AMD EPYC, Intel Xeon)."]}